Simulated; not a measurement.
{"material": "amorphous Al₈₇La₁₃ oxide", "family": "amorphous high-κ oxides", "design": {"base": "Al", "second": "La", "second_percent": 13, "third": null, "third_percent": 0, "fourth": null, "fourth_percent": 0, "nitrogen": 0}, "nominal_atomic_percent": {"Al": 34.8, "La": 5.2, "O": 60.0}, "method": "One cell of this glass, which learned potentials quenched from the melt and DFT then relaxed. One cell's values scatter about the glass's. Springs kept the hot anions from pairing. So fast a quench leaves more disorder than a real glass has, and the composition may really crystallise or unmix. VASP then calculated the cells in r²SCAN+rVV10 at one k-point, without spin. A cell counts as relaxed if no force is over 0.15 eV/Å. A learned potential proposes how the ions follow a strain or a field, and directions in which it slides are pinned. That can leave one cell's modulus a fifth too high. The moduli are Voigt's averages, an upper bound. Neighbours are counted within 1.32 times the cation's usual distance to its three nearest anions, and their means are over the cations. The mean bond length averages each kind of bond's median. The formation energy is from the elements' crystals and molecules, whose runs had their own cutoff and k-meshes, with no correction. ε∞ and the Born charges are plain r²SCAN's. The spectrum is VASP's r²SCAN+U, with a U of 3 eV on La's 4f shell, in Dudarev's form. It is of independent electrons on a 2×2×2 mesh, with the empty bands raised by HSE06's shift from r²SCAN+U's levels. Tauc's line is fitted where α is 30,000 to 200,000 per cm, and no gap is given where it ends well below the cells' lowest transitions. The index is at 633 nm, from ε∞ in a finite field, with that spectrum's dispersion.", "check_against_measurements": {"summary": "Against measurements on dense films and bulk glasses of oxides and oxynitrides, this method's mean error, and its root-mean-square error in a change, were: density 1% low and 5% (45 cases); Young's modulus 18% low and 21% (29 cases); index 1% high and 3% (34 cases); dielectric constant κ 3% low and 37% (76 cases); Tauc gap 13% low and 23% (31 cases, and 1 with no value). Over amorphous materials of all sorts, they were 1% high and 2% for 50 bond lengths, and 1% high and 13% for 53 coordination numbers. No formation energy or thermal conductivity was compared. Those cases had no U on La, so the Tauc gap and the index with it haven't been compared with measurements.", "properties": {"density": {"bar": "met", "least_change_taken_as_resolved": "12%"}, "Young's modulus": {"bar": "missed, with an error in a change of 21% (23% among films), against a bar of 11% and 64% for predicting no change", "least_change_taken_as_resolved": "26%"}, "refractive index": {"bar": "missed, with an error in a change of 4.1% among films, against a bar of 3.5% and 19% for predicting no change", "least_change_taken_as_resolved": "7%"}, "dielectric constant κ": {"bar": "missed, with an error in a change of 37% (45% among films), against a bar of 15% and 90% for predicting no change", "least_change_taken_as_resolved": "57%"}, "Tauc gap": {"bar": "missed, with an error in a change of 23%, against a bar of 9% and 39% for predicting no change", "least_change_taken_as_resolved": "26%"}, "mean bond length": {"bar": "missed, with an error in a change of 2.7% among films, against a bar of 2% and 22% for predicting no change", "least_change_taken_as_resolved": "4%"}, "mean coordination number": {"bar": "missed, with an error in a change of 13% (15% among films), against a bar of 10% and 69% for predicting no change", "least_change_taken_as_resolved": "17%"}}}, "atoms_in_the_cell": {"Al": 35, "La": 5, "O": 60}, "density_g_per_cm3": 3.645, "youngs_modulus_gpa": 135.902, "mean_coordination": 4.825, "mean_bond_length_angstrom": 1.93, "formation_energy_ev_per_atom": -3.301, "static_dielectric_constant": 9.266, "refractive_index": 1.723, "tauc_gap_ev": 5.719, "bulk_modulus_gpa": 108.752, "shear_modulus_gpa": 52.605, "electronic_dielectric_constant": 2.917, "hse06_gap_between_levels_at_gamma_ev": 5.38, "failures": [], "structure_from_the_learned_potential": {"cubic_cell_side_angstrom": 10.58, "positions_angstrom": {"Al": [[7.019, 9.756, 5.046], [7.658, 5.276, 7.83], [9.728, 1.929, 6.136], [8.016, 4.384, 4.742], [9.97, 5.441, 2.82], [7.969, 1.996, 3.601], [1.386, 6.268, 8.077], [8.609, 7.264, 5.76], [10.56, 5.064, 6.022], [0.21, 8.35, 1.919], [5.181, 3.949, 3.295], [5.569, 3.42, 6.348], [4.588, 8.168, 9.673], [6.412, 0.206, 10.342], [2.924, 10.07, 2.17], [1.779, 9.592, 8.281], [9.636, 0.875, 9.174], [10.032, 8.775, 9.501], [1.742, 0.045, 5.251], [3.273, 0.366, 10.123], [2.491, 4.918, 10.012], [6.169, 9.135, 2.217], [7.08, 6.685, 2.978], [0.931, 7.553, 4.585], [7.425, 2.124, 8.174], [8.305, 7.23, 0.321], [6.887, 8.384, 8.127], [9.707, 10.012, 4.348], [4.727, 2.808, 0.364], [6.011, 5.47, 10.151], [3.181, 5.472, 5.327], [8.815, 0.118, 1.52], [4.573, 5.902, 7.606], [10.051, 3.825, 8.444], [4.201, 1.238, 4.694]], "La": [[2.471, 2.732, 7.678], [4.387, 8.664, 5.889], [2.01, 3.137, 2.155], [8.507, 3.641, 0.652], [3.54, 6.777, 2.269]], "O": [[8.857, 1.284, 7.507], [8.861, 1.775, 2.091], [7.129, 3.57, 3.301], [8.031, 0.334, 4.126], [7.609, 6.983, 7.183], [5.079, 7.628, 8.064], [9.549, 5.298, 7.476], [10.295, 2.471, 9.587], [7.902, 6.206, 4.497], [8.323, 8.332, 9.307], [2.402, 0.738, 8.681], [4.468, 9.226, 1.875], [9.684, 9.589, 2.577], [6.088, 3.872, 0.274], [4.029, 4.243, 6.717], [7.02, 10.472, 1.416], [5.891, 5.135, 8.432], [10.554, 4.13, 1.833], [3.154, 9.195, 9.63], [4.85, 6.708, 0.08], [10.034, 7.743, 0.453], [3.309, 4.55, 3.81], [4.56, 6.414, 5.915], [4.901, 1.129, 10.353], [2.393, 5.241, 1.105], [1.895, 8.702, 1.861], [7.737, 5.845, 9.986], [0.076, 0.826, 5.167], [7.658, 1.251, 9.704], [3.078, 5.992, 8.687], [7.056, 7.793, 1.473], [2.303, 9.498, 6.592], [10.358, 6.889, 5.722], [0.925, 4.817, 9.094], [2.882, 0.289, 3.753], [8.676, 8.926, 5.289], [4.407, 2.889, 2.081], [0.07, 10.135, 8.458], [5.862, 2.169, 7.494], [6.537, 9.418, 6.732], [8.196, 3.673, 8.634], [7.029, 4.429, 6.232], [3.305, 3.359, 10.021], [8.552, 2.664, 5.111], [5.973, 9.293, 9.59], [0.783, 9.258, 4.47], [2.541, 0.802, 1.069], [9.634, 10.359, 0.029], [0.164, 3.225, 6.814], [0.259, 6.952, 3.03], [2.594, 7.073, 4.543], [5.13, 2.769, 4.724], [6.444, 8.41, 3.821], [5.6, 5.675, 2.898], [2.845, 1.441, 5.839], [9.893, 4.644, 4.435], [5.396, 10.579, 4.742], [8.478, 5.87, 1.961], [1.686, 5.411, 6.464], [0.901, 7.863, 8.598]]}}, "structure_relaxed_by_dft": {"cubic_cell_side_angstrom": 10.579, "positions_angstrom": {"Al": [[7.029, 9.762, 5.048], [7.652, 5.278, 7.84], [9.72, 1.925, 6.135], [8.006, 4.383, 4.745], [9.964, 5.445, 2.825], [7.973, 1.999, 3.598], [1.372, 6.27, 8.067], [8.61, 7.262, 5.77], [10.559, 5.057, 6.019], [0.211, 8.343, 1.92], [5.171, 3.949, 3.295], [5.572, 3.415, 6.351], [4.592, 8.175, 9.675], [6.407, 0.212, 10.346], [2.929, 10.064, 2.168], [1.779, 9.591, 8.271], [9.641, 0.874, 9.177], [10.037, 8.776, 9.495], [1.744, 0.039, 5.247], [3.269, 0.372, 10.109], [2.488, 4.926, 10.005], [6.172, 9.135, 2.22], [7.079, 6.684, 2.983], [0.932, 7.553, 4.594], [7.422, 2.123, 8.186], [8.304, 7.236, 0.316], [6.894, 8.389, 8.13], [9.71, 10.008, 4.348], [4.724, 2.808, 0.364], [6.012, 5.467, 10.157], [3.18, 5.469, 5.326], [8.813, 0.113, 1.516], [4.574, 5.909, 7.612], [10.048, 3.821, 8.44], [4.202, 1.24, 4.692]], "La": [[2.468, 2.751, 7.669], [4.409, 8.668, 5.879], [1.991, 3.122, 2.149], [8.509, 3.641, 0.656], [3.53, 6.774, 2.268]], "O": [[8.856, 1.288, 7.515], [8.856, 1.771, 2.085], [7.121, 3.566, 3.301], [8.043, 0.338, 4.129], [7.606, 6.981, 7.19], [5.093, 7.627, 8.071], [9.54, 5.29, 7.466], [10.292, 2.476, 9.587], [7.905, 6.207, 4.503], [8.323, 8.332, 9.304], [2.395, 0.748, 8.67], [4.471, 9.223, 1.869], [9.684, 9.586, 2.576], [6.086, 3.873, 0.284], [4.037, 4.247, 6.713], [7.017, 10.471, 1.417], [5.887, 5.13, 8.438], [10.549, 4.131, 1.842], [3.156, 9.2, 9.617], [4.848, 6.708, 0.076], [10.033, 7.738, 0.453], [3.312, 4.543, 3.81], [4.55, 6.419, 5.922], [4.894, 1.131, 10.354], [2.383, 5.243, 1.1], [1.896, 8.699, 1.863], [7.738, 5.849, 9.976], [0.076, 0.821, 5.172], [7.658, 1.258, 9.719], [3.07, 5.997, 8.675], [7.068, 7.796, 1.482], [2.317, 9.496, 6.584], [10.361, 6.887, 5.733], [0.922, 4.816, 9.086], [2.898, 0.263, 3.76], [8.679, 8.918, 5.283], [4.405, 2.875, 2.084], [0.073, 10.14, 8.45], [5.865, 2.158, 7.489], [6.55, 9.422, 6.733], [8.193, 3.674, 8.636], [7.026, 4.428, 6.237], [3.311, 3.368, 10.01], [8.553, 2.668, 5.109], [5.977, 9.296, 9.594], [0.784, 9.255, 4.469], [2.54, 0.798, 1.066], [9.636, 10.353, 0.026], [0.16, 3.219, 6.81], [0.255, 6.952, 3.038], [2.592, 7.065, 4.538], [5.126, 2.774, 4.728], [6.44, 8.403, 3.825], [5.593, 5.677, 2.908], [2.836, 1.456, 5.823], [9.888, 4.647, 4.435], [5.408, 0.006, 4.735], [8.471, 5.859, 1.966], [1.689, 5.397, 6.459], [0.901, 7.866, 8.598]]}}, "run_times": ["melt and quench on the learned potential PET-MAD-S 1.6 (with VASP's single points, to correct its pressure), 6 runs (100 atoms): 4,754 to 7,285 s each on 4 vCPUs (AMD EPYC).", "r²SCAN+rVV10 relaxation in VASP, 6 runs (100 atoms): 277 to 762 s each on 16 vCPUs (AMD EPYC, Intel Xeon).", "r²SCAN response to a field in VASP, 4 runs (100 atoms): 789 to 1,245 s each on 16 vCPUs (AMD EPYC, Intel Xeon).", "r²SCAN+rVV10 force constants in VASP, 4 runs (100 atoms): 609 to 1,148 s each on 16 vCPUs (AMD EPYC, Intel Xeon).", "r²SCAN+rVV10 elastic constants in VASP, 6 runs (100 atoms): 857 to 1,275 s each on 16 vCPUs (AMD EPYC, Intel Xeon).", "HSE06 levels in VASP, 4 runs (100 atoms): 138 to 175 s each on 16 vCPUs (AMD EPYC, Intel Xeon).", "r²SCAN+U levels in VASP, 4 runs (100 atoms): 118 to 319 s each on 4 vCPUs (AMD EPYC, Intel Xeon).", "r²SCAN+U optical spectrum in VASP, 4 runs (100 atoms): 445 to 734 s each on 16 vCPUs (AMD EPYC)."]}